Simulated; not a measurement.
{"formula": "Fe2VSe4", "space_group": "Cm", "property": "plasma frequency and Fermi velocity", "method": {"name": "r²SCAN+rVV10", "program": "The DFT code and BoltzTraP2 26.3.1", "known_error": "In our tests on 28 metals, its plasma frequencies missed the measured ones by 13% in the median and were mostly too high, most of all in the magnets Fe and FeSn, at 1.7 and 2.6 times the measured."}, "notes": ["BoltzTraP2 interpolated the bands from 2852 irreducible k-points. The sums over the Fermi surface are at 300 K, without spin–orbit coupling. The plasma frequency is Drude's, unscreened. All electrons are taken to have one mean free path λ, which isn't calculated. Correlations that make electrons heavier are left out.", "These are the figures of the magnetic order that is given, and can change much with that order.", "The remaining notes are on the crystal's structure and ground state.", "Without a U, r²SCAN+rVV10 can turn an insulating sulfide or selenide with moments into a metal, as r²SCAN did GaV₄S₈ in our tests, though most such metals had no gap in HSE06 either.", "r²SCAN+rVV10 can give a metal moments that are too large, or that the real one lacks, and can choose the wrong order."], "caution": "Some of these results are doubtful; see the notes after them.", "values": {"plasma_frequency_eV": 1.44, "rms_fermi_velocity_1e5_m_per_s": 1.88, "resistivity_times_mean_free_path_1e-16_ohm_m2": 53.4, "lowest_plasma_frequency_eV": 0.36, "highest_plasma_frequency_eV": 2.37, "resistivity_times_mean_free_path_along_best_axis_1e-16_ohm_m2": 20.2, "resistivity_times_mean_free_path_along_worst_axis_1e-16_ohm_m2": 558}, "structure": {"cell": {"a": 13.212, "b": 3.464, "c": 7.345, "beta": 118.43}, "sites": [["Fe", "2a", 0, 0, 0], ["Fe", "2a", 0.3084, 0, 0.8977], ["V", "2a", 0.6463, 0, 0.8963], ["Se", "2a", 0.1194, 0, 0.6415], ["Se", "2a", 0.4205, 0, 0.7231], ["Se", "2a", 0.6304, 0, 0.2163], ["Se", "2a", 0.8636, 0, 0.15]], "relaxed_in": "r²SCAN+rVV10", "starting_structure": "a calculated one from the Alexandria database"}, "ground_state": {"method": "r²SCAN+rVV10", "program": "dft", "energy_above_hull_meV_per_atom": 97, "magnetic_order": "antiferromagnetic"}, "notes_on_the_results": {"notes": ["The plasma frequency is 2.37 eV along b, 0.67 at 24° from [101] and 0.36 at 11° from [10−1], with a root mean square of 1.44. On their own k-mesh, these sums have 0.47 states per eV and atom at the Fermi level.", "The resistivity times λ is 20.2 × 10⁻¹⁶ Ω m² along b, 212 at 22° from [101] and 558 at 14° from [10−1], with a harmonic mean of 53.4.", "Its free electrons move almost only along one direction. Such a metal often opens a gap by a Peierls distortion, which needs a larger cell or less symmetry than the relaxation allows.", "The remaining notes are on the crystal's structure and ground state.", "The crystal's relaxation began in space group P1 with 7 atoms in the primitive cell, and ended within 0.03 Å of the higher symmetry of space group Cm.", "Another structure of this formula, one from the Materials Project in space group Cm too but with its atoms arranged differently, lies 55 meV per atom below the crystal.", "Another structure of this formula, one from the Materials Project in space group C2/m, lies 36 meV per atom below the crystal."]}, "run_times": {"this_property": ["r²SCAN+rVV10 single point with band energies, 12 runs (14 atoms, 336 k-points, spin-polarised): from 82 s (bands at 127 k-points) to 3.3 min (bands at 571 k-points) on 16 vCPUs (AMD EPYC), summing to 30 min.", "BoltzTraP2, band interpolation and Boltzmann transport, 4 runs (14 atoms, 8 bands): from 3 s (127 irreducible k-points) to 38 s (2,852 irreducible k-points) on 4 vCPUs (AMD EPYC), summing to 51 s.", "Together these used 8.0 vCPU-hours."]}}